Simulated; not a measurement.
{"formula": "RbCeAgS3", "space_group": "Cmcm", "property": "effective masses", "method": {"name": "r²SCAN+rVV10 without spin–orbit coupling or phonons, as the bare bands' conductivity masses, averaged over each edge's carriers at 300 K", "program": "The DFT code and BoltzTraP2 26.3.1"}, "notes": ["A carrier's mass is the harmonic mean over directions.", "The distance to the next band is the least at one k-point, among the states within 0.1 eV of the edge.", "A density-of-states mass gives the effective density of states at 300 K, and can lie under the conductivity mass where a band isn't parabolic.", "Values are capped at 50 mₑ. A heavier mass is only rough, and the interpolation's noise can make it far too light.", "Coordinates of k are in the reciprocal axes of the conventional cell.", "The remaining notes are on the crystal's structure and ground state.", "r²SCAN leaves the 4f electron of trivalent Ce at the Fermi level, which can make an insulator a metal. A partly filled 4f shell has several states in r²SCAN, and a calculation can end in one that is up to 0.1 eV per atom above the lowest.", "r²SCAN+rVV10 puts Cu's and Ag's filled d levels too high, so such a compound's gap is typically 0.6 to 1.1 eV too narrow, and can close."], "caution": "Some of these results are doubtful; see the notes after them.", "values": {"electron_mass_mₑ": "over 50", "electron_masses_by_direction_mₑ": {"along a": 35, "along c": "over 50", "along b": "over 50"}, "electron_density_of_states_mass_mₑ": 34, "effective_density_of_conduction_states_at_300_K_per_cm3": 4.9e+21, "conduction_bottom_at": "near k = (0, 1, 0.12)", "distance_to_the_next_conduction_band_eV": 0.0, "hole_mass_mₑ": 1.9, "hole_masses_by_direction_mₑ": {"along a": 1.1, "along c": 2.3, "along b": 3.5}, "hole_density_of_states_mass_mₑ": 3.1, "effective_density_of_valence_states_at_300_K_per_cm3": 1.4e+20, "valence_top_at": "near k = (0, 1, 0.12)", "distance_to_the_next_valence_band_eV": 0.0}, "structure": {"cell": {"a": 4.137, "b": 14.254, "c": 10.54}, "sites": [["Rb", "4c", 0, 0.2585, 0.25], ["Ag", "4c", 0, 0.5432, 0.25], ["Ce", "4a", 0, 0, 0], ["S", "4c", 0, 0.9394, 0.25], ["S", "8f", 0, 0.376, 0.5421]], "relaxed_in": "r²SCAN+rVV10", "starting_structure": "a calculated one, made by putting other elements into a structure from the Materials Project or the Crystallography Open Database and relaxing it with the learned potential PET-OMat"}, "ground_state": {"method": "r²SCAN+rVV10", "program": "dft", "energy_above_hull_meV_per_atom": 0, "magnetic_order": "none"}, "notes_on_the_results": {"notes": ["Electrons, whose edge lies at a point near k = (0, 1, 0.12): 34.9 mₑ along a, 73 along c and 2100 along b, with a harmonic mean of 70. Their density-of-states mass, with all bands and valleys, is 33.6 mₑ. At the edge's own wavevector, the next band lies 0.01 eV higher. Among the states within 0.1 eV of the edge, that vertical distance falls to zero.", "HSE06 puts the conduction bottom near k = (0.44, 0, 0), so the electrons' masses may differ from these.", "HSE06 puts the valence top near k = (0, 1, 0.25), so the holes' masses may differ from these.", "The gap of these bands, 1.06 eV, is well under HSE06's with spin–orbit coupling, 1.77, so their edges may be other states than the real ones, or have other shapes.", "The conduction band may be cerium's 4f, which r²SCAN misplaces.", "The remaining notes are on the crystal's structure and ground state.", "Its Ce comes out tetravalent, with no moment, which is doubtful in a compound without N, O, F or Cl: in our tests Ce was trivalent in all 30 such compounds that had a gap and a measured structure, though most of their formulas ask for that. So the real crystal, if it exists, may have moments on Ce, and then a narrower gap or none, whatever the method's usual error."], "on_the_method": {"known_error": "We have no test on bands as narrow as its electrons', whose masses depend strongly on the functional, and whose real carriers often hop as small polarons."}}, "run_times": {"this_property": ["r²SCAN+rVV10 single point with band energies, 6 runs (12 atoms, 48 k-points): from 6 s (bands at 42 k-points) to 20 s (bands at 320 k-points) on 16 vCPUs (AMD EPYC), summing to 78 s.", "r²SCAN+rVV10 single point with band energies (12 atoms, 48 k-points, bands at 1 k-point): 15 s on 4 vCPUs (Intel Xeon).", "BoltzTraP2, band interpolation and Boltzmann transport (12 atoms, 19 bands, 641 irreducible k-points): 24 s on 4 vCPUs (AMD EPYC).", "Together these used 23 vCPU-minutes."]}}